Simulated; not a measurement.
{"formula": "Sr2PtGa3", "space_group": "Fmmm", "property": "Bader charges", "method": {"name": "r²SCAN, with Bader's analysis of the density", "program": "our DFT code", "known_error": "In our tests on over 100 crystals, our DFT code's and VASP's mean charges of an element differed by 0.01 e in the median, and by about 0.3 e at most, in perchlorates, where our DFT code's match a calculation with all the electrons."}, "notes": ["A Bader charge is not an oxidation state: in a salt it's usually smaller, and in an alloy it also counts how the atoms share the space.", "Our own script averages the atoms' charges, and gives any maximum of the density on a bond between two like atoms of a non-metal or metalloid to those atoms.", "Electrons between the atoms, as in an electride, count as an atom's unless the density has a maximum there.", "The values leave out spin–orbit coupling."], "structure": {"cell": {"a": 8.775, "b": 9.172, "c": 14.95}, "sites": [["Sr", "8f", 0.25, 0.25, 0.25], ["Sr", "8h", 0, 0.2355, 0], ["Pt", "8i", 0, 0, 0.1647], ["Ga", "8i", 0, 0, 0.3312], ["Ga", "16n", 0.2512, 0, 0.0852]], "relaxed_in": "r²SCAN", "starting_structure": "a calculated one from the Alexandria database"}, "values": {"mean_charges_e": {"Sr": 1.4, "Pt": -1.47, "Ga": -0.44}, "mean_basin_volumes_Å3": {"Sr": 20.1, "Pt": 32.7, "Ga": 25.9}}, "ground_state": {"method": "r²SCAN", "program": "our DFT code", "energy_above_hull_meV_per_atom": 58, "magnetic_order": "none"}, "notes_on_the_results": {"notes": ["The remaining notes are on the crystal's structure and ground state.", "Another structure of this formula, one from Alexandria in space group Pmm2, lies 17 meV per atom below the crystal."]}, "run_times": {"this_property": ["Our DFT code, r²SCAN single point with Bader charges (12 atoms, 288 k-points): 18 s on 16 vCPUs (Intel Xeon)."]}}